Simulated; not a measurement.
{"material": "HfO2 with In on 6.25% of the cation sites and compensating vacancies on 1.56% of the O sites, as a (111) film at -2% biaxial strain", "wanted": "its permittivity, stiffness and piezoelectric constants", "series": ["HfO2 with 2 X on cation sites and 1 anion vacancy, in a cell of 32 formula units, as a (111) film at -2% strain: the element X changes", "Fluorite oxides with 2 In on cation sites and 1 anion vacancy, in a cell of 32 formula units, as a (111) film at -2% strain: the host changes", "HfO2 with 2 In on cation sites and 1 anion vacancy, in a cell of 32 formula units, as a (111) film: the strain changes"], "method": "Plane-wave PAW DFT in our DFT code, at 0 K, in a neutral periodic cell of 32 formula units, Hf30In2O63, with a smooth cutoff centred at 570 eV (510 in HSE06). Structures were searched with the learned potential PET-MAD, and relaxed on the forces of r²SCAN+rVV10. The cations are in one fixed quasi-random arrangement. Vacancies and guest anions are on the lowest sites that a search of each stress-free phase found. The search for the tetragonal phase leans against forms in which Hf and Zr lose their eighth bond, so such a form can lie lower. The film is a bulk cell with no surfaces, whose plane is held at this strain from the same composition's stress-free polar phase (positive is tensile). It can stretch and shear out of that plane. The other phases are clamped to that plane, each in the lowest of the orientations that fit it best. One that wasn't found may last in an orientation that fits less well. Values in r²SCAN, PBEsol and LDA are each relaxed again in that functional, on its own lattice. Gaps are between the last filled and the first empty level on four k-points that include Γ, after a search for lower electronic states, and HSE06's are on the r²SCAN+rVV10 structures. Optical permittivities and Born charges are by perturbation theory, on k-points that our DFT code refines. The ions' harmonic response, the stiffness and the Berry phases are by finite differences on the k-point (¼, ¼, ¼).", "definitions": "Permittivities are relative and at fixed strain, stiffnesses are at fixed field, and piezoelectric constants are the proper ones. All are those of one domain, with no part from moving walls, hopping defects or a change of phase. Axes 1, 2 and 3 are x, y and z, which lie along or near each cell's a, b and c. In the polar phase a is the long axis, and c points along the polarisation as counted from the fluorite structure. The tetragonal phase has a cell like the fluorite's, and its fourfold axis is that of its largest shift, which is usually a. d33f is along the normal of the film, with the plane across it clamped. A mean is a third of the trace. Stiffnesses are the slopes of the stress in the strained state, and C13 is that of σ3. The effective polar frequency is that at which one vibration with all the Born charges' strength would give the ions' part of the permittivity. The shifts are means along axis 3, for a field or a strain along it, and linearity is tested only there. Coordinations are Hoppe's effective ones.", "known_errors": ["Mean errors of r²SCAN+rVV10 against measurements at room temperature, with marks that were set beforehand: monoclinic and polar fluorites' static permittivity, 17% on 4 values (mark 25%); bulk yttria-stabilised zirconia's static permittivity, 21% on 4 values (mark 20%) and 44% on 1 change with doping, which misses; doped tetragonal and cubic films' static permittivity, 41% on 6 values (mark 25%), which misses; yttria-stabilised zirconia's optical permittivity, 9% on 1 value (mark 10%).", "For HfO2 and its alloys alone, the sizes were off by these amounts: static permittivity −31 to +145% (8 values).", "For ZrO2 and its alloys alone, the sizes were off by these amounts: static permittivity −11 to +27% (6 values); optical permittivity +9% (1 value).", "Laboratories differ by up to about half on these permittivities. Stiffnesses, piezoelectric constants, strained films and uncompensated vacancies weren't checked against measurements.", "Against denser k-meshes, in one or two doped cells, the semilocal permittivities, stiffnesses and e33 moved by 0.2% at most, and the shears' e by under 2%, but the one k-point splits tetragonal HfO2's two equal principal values by up to 6%.", "In 16 polar cells VASP, along our DFT code's patterns of shifts, differed on average by 2.9% in the ions' part of ε33, 3.7% in e33 and 0.6% in C33.", "In 3 doped hafnias, the standard deviation between two or three quasi-random arrangements was 0 to 2% in the monoclinic phase's mean static permittivity, 1 to 5% in the polar one's, 18 to 39% in the tetragonal one's and 7 to 43% in e33.", "In 5 doped zirconias, the standard deviation between two or three quasi-random arrangements was 0 to 1% in the monoclinic phase's mean static permittivity, 1 to 10% in the polar one's, 2 to 7% in the tetragonal one's and 3 to 32% in e33."], "doubts": ["Some of these results are doubtful; see the notes after them."], "phases": {"polar orthorhombic (Pca2₁)": {"mean_static_permittivity": {"r²SCAN+rVV10": 19.8, "r²SCAN": 20.3, "PBEsol": 21.1, "LDA": 20.1}, "static_permittivity_normal_to_the_film": {"r²SCAN+rVV10": 21.1, "r²SCAN": 21.8, "PBEsol": 22.6, "LDA": 21.3}, "static_permittivity_11_22_33": {"r²SCAN+rVV10": [17.5, 20.8, 21.1], "r²SCAN": [17.9, 21.5, 21.7], "PBEsol": [18.7, 22.5, 22.1], "LDA": [17.8, 21.4, 21.1]}, "mean_optical_permittivity": {"r²SCAN+rVV10": 4.7, "r²SCAN": 4.67, "PBEsol": 5.11, "LDA": 5.13}, "e33_C_per_m2": {"r²SCAN+rVV10": -1.5, "r²SCAN": -1.34, "PBEsol": -1.45, "LDA": -1.63}, "e31_C_per_m2": {"r²SCAN+rVV10": -1.1, "r²SCAN": -1.26, "PBEsol": -1.1, "LDA": -0.91}, "e32_C_per_m2": {"r²SCAN+rVV10": -1.31, "r²SCAN": -1.28, "PBEsol": -1.27, "LDA": -1.27}, "e15_C_per_m2": {"r²SCAN+rVV10": -0.06, "r²SCAN": -0.1, "PBEsol": -0.05, "LDA": 0.0}, "e24_C_per_m2": {"r²SCAN+rVV10": 0.67, "r²SCAN": 0.67, "PBEsol": 0.71, "LDA": 0.73}, "d33f_pm_per_V": {"r²SCAN+rVV10": -2.59, "r²SCAN": -2.91, "PBEsol": -2.66, "LDA": -2.23}, "C11_C22_C33_GPa": {"r²SCAN+rVV10": [434, 420, 416], "r²SCAN": [416, 419, 419], "PBEsol": [411, 399, 396], "LDA": [445, 418, 409]}, "C23_C13_C12_GPa": {"r²SCAN+rVV10": [147, 143, 182], "r²SCAN": [146, 135, 172], "PBEsol": [143, 139, 175], "LDA": [153, 156, 194]}, "C44_C55_C66_GPa": {"r²SCAN+rVV10": [94, 97, 132], "r²SCAN": [92, 91, 127], "PBEsol": [86, 89, 123], "LDA": [91, 97, 132]}, "gap_eV": {"r²SCAN+rVV10": 3.94, "r²SCAN": 4.02, "PBEsol": 3.51, "LDA": 3.49, "HSE06": 5.09}, "lattice_constants_A": {"r²SCAN+rVV10": [5.193, 4.993, 5.031], "r²SCAN": [5.209, 5.005, 5.047], "PBEsol": [5.192, 4.993, 5.031], "LDA": [5.146, 4.953, 4.987]}, "what_explains_them_in_r²SCAN+rVV10": {"angles_deg": [88.5, 88.5, 88.5], "volume_per_cation_site_A3": 32.58, "density_g_per_cm3": 10.5, "by_element": {"In": {"coordination": 6.2, "bond_A": 2.168, "bader_charge_e": 2.01, "mean_born_charge_e": 3.61, "shift_against_O_pm_per_MV_per_cm": 0.74, "shift_against_O_pm_per_percent_of_strain": -1.14}, "Hf": {"coordination": 6.7, "bond_A": 2.115, "bader_charge_e": 2.72, "mean_born_charge_e": 5.17, "shift_against_O_pm_per_MV_per_cm": 0.67, "shift_against_O_pm_per_percent_of_strain": -1.06}, "O": {"coordination": 3.4, "bond_A": 2.117, "bader_charge_e": -1.36, "mean_born_charge_e": -2.58}}, "mean_stress_in_the_plane_GPa": -8.2, "anions'_mean_polar_shift_A": 0.276, "vacancies'_and_guest_anions'_sites": [{"what": "anion vacancy", "bonded_sites": ["Hf", "Hf", "In"], "nearest_dopant_A": 2.1}], "effective_polar_frequency_per_cm": 320, "ions'_part_of_the_permittivity_33": {"linear": 16.5, "between fields of ±1 MV/cm": 16.5}, "with_the_ions_clamped": {"e33_C_per_m2": 0.58, "C33_GPa": 474}, "ions'_part_of_e33_C_per_m2": {"linear": -2.09, "between strains of ±0.5%": -2.09}}}, "tetragonal (P4₂/nmc)": {"orientation": "It has its fourfold axis at about 55° to the film's normal.", "mean_static_permittivity": {"r²SCAN+rVV10": 21.5, "r²SCAN": 22.2, "PBEsol": 22.6, "LDA": 21.6}, "static_permittivity_normal_to_the_film": {"r²SCAN+rVV10": 17.6, "r²SCAN": 17.3, "PBEsol": 18.0, "LDA": 18.4}, "static_permittivity's_principal_values": {"r²SCAN+rVV10": [16.0, 19.6, 29.1], "r²SCAN": [15.9, 19.5, 31.1], "PBEsol": [16.7, 20.1, 31.0], "LDA": [16.7, 20.1, 28.2]}, "mean_optical_permittivity": {"r²SCAN+rVV10": 4.6, "r²SCAN": 4.56, "PBEsol": 4.97, "LDA": 5.01}, "gap_eV": {"r²SCAN+rVV10": 4.4, "r²SCAN": 4.46, "PBEsol": 3.85, "LDA": 3.87, "HSE06": 5.51}, "lattice_constants_A": {"r²SCAN+rVV10": [5.247, 5.11, 5.113], "r²SCAN": [5.284, 5.125, 5.129], "PBEsol": [5.258, 5.116, 5.119], "LDA": [5.183, 5.071, 5.072]}, "share_of_Hf_and_Zr_with_eight_bonds_of_those_that_vacancies_allow": {"r²SCAN+rVV10": 0.04, "r²SCAN": 0.04, "PBEsol": 0.04, "LDA": 0.04}, "what_explains_them_in_r²SCAN+rVV10": {"angles_deg": [86.3, 87.0, 86.7], "volume_per_cation_site_A3": 34.1, "density_g_per_cm3": 10.031, "by_element": {"In": {"coordination": 5.8, "bond_A": 2.18, "bader_charge_e": 2.0, "mean_born_charge_e": 3.55, "shift_against_O_pm_per_MV_per_cm": 0.98}, "Hf": {"coordination": 6.3, "bond_A": 2.121, "bader_charge_e": 2.73, "mean_born_charge_e": 5.08, "shift_against_O_pm_per_MV_per_cm": 0.83}, "O": {"coordination": 3.2, "bond_A": 2.125, "bader_charge_e": -1.36, "mean_born_charge_e": -2.53}}, "mean_stress_in_the_plane_GPa": 3.0, "anions'_mean_tetragonal_shift_along_a_b_c_A": [0.33, 0.01, 0.01], "vacancies'_and_guest_anions'_sites": [{"what": "anion vacancy", "bonded_sites": ["Hf", "Hf", "Hf", "In"], "nearest_dopant_A": 2.0}], "effective_polar_frequency_per_cm": 290, "ions'_part_of_the_permittivity_33": {"linear": 20.1, "between fields of ±1 MV/cm": 20.1}}}, "monoclinic (P2₁/c)": {"orientation": "It has its long axis (when stress-free) at about 55° to the film's normal, its twofold axis at about 55° to the film's normal and the normal within its acute angle.", "mean_static_permittivity": {"r²SCAN+rVV10": 20.5, "r²SCAN": 20.5, "PBEsol": 20.9, "LDA": 20.5}, "static_permittivity_normal_to_the_film": {"r²SCAN+rVV10": 19.9, "r²SCAN": 20.1, "PBEsol": 20.6, "LDA": 20.0}, "static_permittivity's_principal_values": {"r²SCAN+rVV10": [14.7, 20.0, 26.7], "r²SCAN": [14.6, 20.3, 26.4], "PBEsol": [15.3, 20.7, 26.8], "LDA": [15.2, 19.9, 26.3]}, "mean_optical_permittivity": {"r²SCAN+rVV10": 4.54, "r²SCAN": 4.51, "PBEsol": 4.92, "LDA": 4.94}, "gap_eV": {"r²SCAN+rVV10": 4.01, "r²SCAN": 4.05, "PBEsol": 3.51, "LDA": 3.51, "HSE06": 5.12}, "lattice_constants_A": {"r²SCAN+rVV10": [5.028, 5.143, 5.337], "r²SCAN": [5.04, 5.156, 5.357], "PBEsol": [5.029, 5.144, 5.34], "LDA": [4.987, 5.102, 5.286]}, "what_explains_them_in_r²SCAN+rVV10": {"angles_deg": [83.7, 86.9, 88.7], "volume_per_cation_site_A3": 34.24, "density_g_per_cm3": 9.992, "by_element": {"In": {"coordination": 5.5, "bond_A": 2.131, "bader_charge_e": 2.0, "mean_born_charge_e": 3.51, "shift_against_O_pm_per_MV_per_cm": 0.5}, "Hf": {"coordination": 6.3, "bond_A": 2.108, "bader_charge_e": 2.72, "mean_born_charge_e": 5.14, "shift_against_O_pm_per_MV_per_cm": 0.44}, "O": {"coordination": 3.3, "bond_A": 2.112, "bader_charge_e": -1.36, "mean_born_charge_e": -2.56}}, "mean_stress_in_the_plane_GPa": -3.4, "vacancies'_and_guest_anions'_sites": [{"what": "anion vacancy", "bonded_sites": ["Hf", "Hf", "In"], "nearest_dopant_A": 2.1}], "effective_polar_frequency_per_cm": 305, "ions'_part_of_the_permittivity_33": {"linear": 11.0, "between fields of ±1 MV/cm": 11.0}}}}, "changes": {"from": "HfO2 with In on 6.25% of the cation sites and compensating vacancies on 1.56% of the O sites, as a (111) film at 0% biaxial strain", "the polar phase's static permittivity normal to the film": {"r²SCAN+rVV10": 0.6, "r²SCAN": 0.7, "PBEsol": 0.8, "LDA": 0.6, "methods_agree_on_the_sign": "yes"}, "the polar phase's e33, in C/m²": {"r²SCAN+rVV10": -0.28, "r²SCAN": -0.21, "PBEsol": -0.27, "LDA": -0.33, "methods_agree_on_the_sign": "yes"}, "the polar phase's d33 with its plane clamped, in pm/V": {"r²SCAN+rVV10": -0.95, "r²SCAN": -1.01, "PBEsol": -1.0, "LDA": -0.92, "methods_agree_on_the_sign": "yes"}, "the tetragonal phase's static permittivity normal to the film, with its fourfold axis at about 55° to the film's normal": {"r²SCAN+rVV10": -13.4, "r²SCAN": -14.8, "PBEsol": -14.3, "LDA": -11.6, "methods_agree_on_the_sign": "yes", "note": "In at least one method the other case's tetragonal cell is far from its pure phase."}, "the monoclinic phase's static permittivity normal to the film, with its long axis (when stress-free) at about 55° to the film's normal, its twofold axis at about 55° to the film's normal and the normal within its acute angle": {"r²SCAN+rVV10": -0.7, "r²SCAN": -0.8, "PBEsol": -0.6, "LDA": -0.3, "methods_agree_on_the_sign": "yes", "note": "In at least one method the other case's monoclinic cell is far from its pure phase."}}, "r²SCAN+rVV10_structure_of_the_polar_phase": {"cell_A": [[10.384, 0.129, 0.139], [0.13, 9.984, 0.139], [0.13, 0.129, 10.061]], "fractional_positions": {"In": "0.9904 0.9912 0.0114; 0.7649 0.4937 0.7459", "Hf": "0.9840 0.9919 0.5005; 0.0140 0.7609 0.7529; 0.0164 0.7579 0.2512; 0.9834 0.4927 0.0018; 0.9840 0.4968 0.4948; 0.0263 0.2787 0.7441; 0.0166 0.2578 0.2531; 0.7466 0.9812 0.7393; 0.7659 0.9877 0.2472; 0.7348 0.7606 0.9961; 0.7309 0.7558 0.4950; 0.7655 0.4887 0.2492; 0.7373 0.2597 0.0011; 0.7352 0.2600 0.5021; 0.4830 0.9934 0.0015; 0.4812 0.9914 0.4977; 0.5134 0.7551 0.7506; 0.5164 0.7573 0.2486; 0.4871 0.4892 0.0024; 0.4852 0.4900 0.4999; 0.5196 0.2581 0.7535; 0.5185 0.2566 0.2519; 0.2636 0.9890 0.7520; 0.2648 0.9880 0.2508; 0.2337 0.7574 0.9999; 0.2316 0.7587 0.5024; 0.2715 0.4928 0.7517; 0.2666 0.4893 0.2505; 0.2325 0.2602 0.0032; 0.2349 0.2581 0.4993", "O": "0.8675 0.8833 0.8693; 0.8772 0.8511 0.6233; 0.8690 0.8545 0.3758; 0.8777 0.8429 0.1263; 0.9351 0.5919 0.8234; 0.8146 0.5872 0.5530; 0.9355 0.5843 0.3097; 0.8125 0.5860 0.0647; 0.8836 0.3352 0.8783; 0.8853 0.3555 0.6210; 0.8684 0.3532 0.3754; 0.8819 0.3542 0.1267; 0.8238 0.0938 0.5830; 0.9322 0.0877 0.3212; 0.8175 0.0902 0.0715; 0.6094 0.8947 0.8718; 0.6256 0.8907 0.6194; 0.6157 0.8941 0.3707; 0.6323 0.8955 0.1215; 0.6877 0.6733 0.8138; 0.5623 0.6589 0.5664; 0.6853 0.6615 0.3152; 0.5663 0.6609 0.0649; 0.6186 0.3899 0.8771; 0.6301 0.3911 0.6237; 0.6187 0.3930 0.3744; 0.6327 0.3943 0.1269; 0.6950 0.1558 0.8216; 0.5699 0.1523 0.5749; 0.6842 0.1570 0.3245; 0.5665 0.1597 0.0696; 0.3667 0.8538 0.8753; 0.3785 0.8526 0.6248; 0.3676 0.8520 0.3756; 0.3836 0.8527 0.1242; 0.4368 0.5841 0.8178; 0.3159 0.5867 0.5677; 0.4352 0.5851 0.3141; 0.3166 0.5867 0.0681; 0.3705 0.3518 0.8768; 0.3833 0.3502 0.6267; 0.3701 0.3526 0.3767; 0.3825 0.3507 0.1264; 0.4284 0.0901 0.8187; 0.3157 0.0887 0.5712; 0.4322 0.0873 0.3175; 0.3149 0.0883 0.0702; 0.1154 0.8951 0.8754; 0.1297 0.8972 0.6267; 0.1172 0.8934 0.3765; 0.1386 0.8875 0.1310; 0.1875 0.6655 0.8145; 0.0624 0.6627 0.5700; 0.1836 0.6575 0.3236; 0.0656 0.6595 0.0673; 0.1251 0.4020 0.8739; 0.1351 0.4002 0.6247; 0.1188 0.3925 0.3751; 0.1333 0.3967 0.1265; 0.1654 0.1542 0.8265; 0.0663 0.1597 0.5760; 0.1838 0.1575 0.3259; 0.0693 0.1648 0.0771"}}, "notes_on_the_results": {"doubts": ["In every method the tetragonal cell has distorted with the cell's own period, and only 4% of the Hf and Zr that could have eight bonds keep them. That can halve its permittivity.", "In every method the monoclinic cell lies 28 to 32% of the way from the pure phase to the tetragonal phase, so its permittivity can be far from an undistorted one's."]}, "run_times": ["one phase's search with PET-MAD, and its r²SCAN+rVV10 relaxations in our DFT code, 3 runs (95 atoms): 784 to 1,295 s each on 4 vCPUs (AMD EPYC).", "one phase's search with PET-MAD, and its r²SCAN+rVV10 relaxations in our DFT code, 3 runs (95 atoms): 725 to 2,362 s each on 8 vCPUs (AMD EPYC).", "one phase's r²SCAN+rVV10 relaxations in our DFT code as a clamped film, with starts and steps from PET-MAD, 3 runs (95 atoms): 121 to 499 s each on 8 vCPUs (Intel Xeon).", "r²SCAN+rVV10 relaxations and responses to fields and strains, for 3 phases, in our DFT code (95 atoms): 4,063 s on 16 vCPUs (AMD EPYC).", "the phases relaxed again in r²SCAN, in our DFT code, with steps from PET-MAD (95 atoms): 254 s on 8 vCPUs (Intel Xeon).", "r²SCAN relaxations and responses to fields and strains, for 3 phases, in our DFT code (95 atoms): 1,803 s on 16 vCPUs (AMD EPYC).", "the phases relaxed again in PBEsol, in our DFT code, with steps from PET-MAD (95 atoms): 240 s on 8 vCPUs (Intel Xeon).", "PBEsol relaxations and responses to fields and strains, for 3 phases, in our DFT code (95 atoms): 2,229 s on 16 vCPUs (Intel Xeon).", "the phases relaxed again in LDA, in our DFT code, with steps from PET-MAD (95 atoms): 181 s on 8 vCPUs (AMD EPYC).", "LDA relaxations and responses to fields and strains, for 3 phases, in our DFT code (95 atoms): 1,290 s on 16 vCPUs (AMD EPYC).", "HSE06 single points in our DFT code, with a search for lower electronic states (95 atoms): 31 s on one H100."]}